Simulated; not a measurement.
{"formula": "NaAgZnF4", "space_group": "Imma", "property": "point defect", "of": {"defect": "Zn vacancy"}, "method": {"name": "r²SCAN supercell at one k-point, searched from several starting structures in PBEsol, corrected for its size, and set against HSE06's band edges", "program": "VASP 6.6.1, with our DFT code for the band edges and the permittivity, and pydefect 0.10.1 for the correction"}, "notes": ["Charges from +2 to −2 were calculated, in a supercell of 84 atoms whose images lie 11.3 Å apart. There, at one mean-value k-point, away from Γ, VASP relaxed 18 defect structures with PBEsol, and then, with r²SCAN, the best at each charge that the defect held. A relaxation stops, often at its first step in the second functional, once it is predicted to gain under 4 meV more in the first or 8 meV in the second, and that gain is counted. One that runs out of steps may have up to 50 meV left. The size correction (after Kumagai and Oba) uses a static permittivity of 5.4 to 6.9 by axis.", "Only the nearest neighbours are listed, so longer bonds may be left out.", "The remaining notes are on the crystal's structure and ground state.", "r²SCAN puts Cu's and Ag's filled d levels too high, so such a compound's gap is typically 1 to 2 eV too narrow, and can close."], "caution": "Some of these results are doubtful; see the notes after them.", "values": {"stable_charges": null, "transition_levels": null, "formation_energy_with_fermi_level_at_valence_band_top_eV": null, "formation_energy_with_fermi_level_in_mid_gap_eV": null}, "structure": {"cell": {"a": 6.292, "b": 6.698, "c": 9.392}, "sites": [["Na", "4a", 0, 0, 0], ["Ag", "4e", 0, 0.25, 0.6296], ["Zn", "4c", 0.25, 0.25, 0.25], ["F", "8h", 0, 0.0468, 0.244], ["F", "8i", 0.2338, 0.25, 0.0404]], "relaxed_in": "r²SCAN", "starting_structure": "a calculated one from the Alexandria database"}, "ground_state": {"method": "r²SCAN", "program": "our DFT code", "energy_above_hull_meV_per_atom": 48, "magnetic_order": "none"}, "notes_on_the_results": {"notes": ["The band edges are HSE06's, by our DFT code, 3.8 eV apart. Aligned by the mean electrostatic potential, HSE06's valence-band top lies 1.05 eV below r²SCAN's, and its conduction-band bottom 0.55 eV above r²SCAN's, whose gap is 2.18 eV with the supercell's settings. Unless it is said below, a deep level stays put while those edges move, so its depth changes by that edge's shift.", "The defect's levels aren't settled, since at a charge of 0 a run didn't finish or didn't settle.", "The study goes on without counting those runs of the defect, so none of the numbers below is settled. As the Fermi level rises through the gap, the defect's charge goes from 0 to −1, then −2. (0/−1) isn't settled: at a charge of 0, a state that holds its hole may be missing. (−1/−2) lies 2.86 eV above the valence-band top and 0.92 eV below the conduction-band bottom: its hole traps itself on a single Ag (one with 5 F neighbours). That comes from the closed shell's own orbital, counted from the band edge, which avoids the self-interaction that spreads such a carrier. This level moves with that edge, so HSE06's shift is no part of its depth. It isn't known whether the defect can turn positive.", "At a charge of −2, one F atom nearby moves 1.4 Å away from the site, and then has 2 Ag at 2.09 to 2.36 Å and 2 Na at 2.19 Å, while one other F atom moves 1.4 Å away from the site. At a charge of −1 the defect has the trapped hole. 77% of its orbital is on one Ag, with 6% on one F nearby. The Ag's 5 bonds to F, of 2.32 to 2.40 Å, change by between −0.24 and +0.10 Å. The Ag moves 0.29 Å relative to those neighbours. Farther out, one Ag at 3.85 Å moves most, by 0.46 Å.", "Formation energy, not settled: −1.03 eV with the Fermi level in mid-gap (0.61 eV or less at the valence-band top and −3.84 eV at the conduction-band bottom), under the conditions of growth that favour the defect most, with a chemical potential, counted from the element at 0 K, of −4.45 eV for Zn, in equilibrium with solid AgF from our own calculations, solid NaZnF₃ from the Materials Project, solid Ag₃F₄ (structure by analogy) and solid Na₂ZnF₄ (structure by analogy). Under the conditions that favour it least, it costs 0.65 eV more. Where the energy is below zero, the defect would form until it had moved the Fermi level. These energies put the crystal 48 meV per atom above its competing phases of other formulas, so it is taken as level with them, which narrows the chemical potentials' range or fixes them.", "At a charge of −1 the defect can capture an electron from the conduction-band bottom, which frees 0.92 eV. Its luminescence isn't settled, since its levels aren't, so these numbers are only for information. The atoms then move, by 8.1 amu^½ Å in mass-weighted distance, and give 1.40 eV to phonons, which is more than that, so it gives off no light. Of that relaxation, 0.51 eV is the correction for the cell's size, mostly for the ions' polarisation beyond it. The motion and its forces are only those within the cell. By the forces that set off that motion, the phonons' mean energy is 48 meV, and so the Huang–Rhys factor is 29. The two states' parabolas cross 0.04 eV up, which is the classical barrier to capture without light. Any error in HSE06's gap passes into these energies.", "At a charge of +2, +1 and 0 at least one starting structure didn't settle, or rearranged the whole cell, and is left out. At a charge of 0 or above, the vacancy's holes can bond the anions around it in many ways. So further starting structures brought those anions together, or moved one towards the empty site. The most promising new structures, if any, were also relaxed in r²SCAN, and count where it finds them clearly lower. A still lower one isn't ruled out.", "These further numbers aren't settled. A state at a charge of 0 isn't counted, since this method can't put a further, loosely held hole on the same footing as the trapped first one. If it is counted, then by r²SCAN's own states, at 0 and −2, without the trapped one, (0/−2) lies 0.45 eV above the valence-band top. A carrier in a wide orbital is counted from its band edge there, and moves with it from r²SCAN to HSE06. The energy of so spread a hole depends on the cell. At its one k-point, the perfect crystal's highest filled level lies 0.08 eV below the valence-band top."], "on_the_method": {"known_error": "This sort of defect wasn't checked systematically, but donors' levels deeper than 0.1 eV were 0.4 eV from measured ones on average, and anion vacancies' 0.6 eV; formation energies were 0.5 eV off for Schottky and Frenkel pairs, nearly all in halides, and a like calculation of neutral oxygen vacancies was 0.8 eV off."}}, "run_times": {"this_property": ["Our DFT code, r²SCAN single point (14 atoms, 48 k-points): 10 s on 4 vCPUs (Intel Xeon).", "Our DFT code, HSE06 single point with band energies (14 atoms, 48 k-points, bands at 1 k-point): 52 s on 16 vCPUs (Intel Xeon).", "Our DFT code, r²SCAN single point with band energies (14 atoms, 5×5×5 k-mesh, bands at 4 k-points): 16 s on 4 vCPUs (Intel Xeon).", "Our DFT code, r²SCAN DFPT Γ-point phonons, permittivity and Born charges with their ground state (14 atoms, 72 k-points, further k-points of its own for the field's response): 79 s on 16 vCPUs (Intel Xeon).", "pydefect, finite-size charge corrections, 12 runs: 2 to 3 s each on 4 vCPUs, summing to 28 s.", "Its runs, timed or not, include those on the perfect crystal, and any on an element, but not those behind its hull of competing phases."]}}